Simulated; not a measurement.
{"formula": "MnRuSi2", "space_group": "Pmma", "property": "magnetic ground state among collinear orders", "method": {"name": "r²SCAN", "program": "dft", "known_error": "On metals of V to Ni other than oxides and halides in our tests, it told rightly whether a magnet has a net moment or is an antiferromagnet in 82 of 96, made strong magnets' net moments 14% too large on average, and gave moments to 13 of 22 that have no magnetic order. Its competing phases and elements may have used any of our builds. Put on one zero, their energies agreed within 0.13 meV per atom in nine of ten, but about one magnetic run in fifty ended in another state."}, "notes": ["The moments are spins alone, and a site's is that within a sphere whose radius is about 0.4 of its atom's shortest bond.", "A label such as Si2 counts that element's sites, in the structure's order.", "Moments that are too large can reverse the polarisation's sign, as they do in iron.", "In our tests r²SCAN made most magnetic metals' net moments too large, a few by over half. A weak moment can be several times too large, and even a large one may not be real."], "caution": "Some of these results are doubtful; see the notes after them.", "values": {"magnetic_order": "ferromagnetic", "kind_of_order_is_decided_in_this_method": true, "net_moment_μB_per_formula_unit": 0.68, "magnetisation_T": 0.17, "site_moments_μB": {"Mn": 0.75, "Si2": -0.05}, "spin_polarisation_at_fermi_level_percent": -60, "list_of_orders": [{"order": "parallel spins", "energy_meV_per_magnetic_atom": 0}, {"order": "spins opposed in none of the Mn–Mn pairs at 2.80 Å, none at 2.86 Å and all at 6.41 Å", "energy_meV_per_magnetic_atom": 8.2}, {"order": "spins opposed in none of the Mn–Mn pairs at 2.80 Å, half at 2.86 Å and none at 6.41 Å", "energy_meV_per_magnetic_atom": 13.7}, {"order": "spins opposed in half of the Mn–Mn pairs at 2.80 Å, none at 2.86 Å and half at 6.41 Å", "energy_meV_per_magnetic_atom": 28}, {"order": "spins opposed in all of the Mn–Mn pairs at 2.80 Å, none at 2.86 Å and all at 6.41 Å", "energy_meV_per_magnetic_atom": 30}]}, "structure": {"cell": {"a": 4.034, "b": 2.856, "c": 8.022}, "sites": [["Mn", "2e", 0.25, 0, 0.1207], ["Ru", "2e", 0.25, 0, 0.6281], ["Si", "2f", 0.25, 0.5, 0.3624], ["Si", "2f", 0.25, 0.5, 0.8854]], "relaxed_in": "r²SCAN", "starting_structure": "a calculated one from the Alexandria database"}, "ground_state": {"method": "r²SCAN", "program": "dft", "energy_above_hull_meV_per_atom": 141}, "notes_on_the_results": {"notes": ["By their coarse meshes of k-points, the list's energies can be several meV off.", "The polarisation is averaged over about 0.1 eV, and is negative since it favours the minority spin.", "This is the lowest state found from 17 collinear starts. The list's distances and energies, per Mn, are from rougher runs with fewer k-points, on the structure relaxed from parallel spins. With the full k-points, and relaxed only where that promised a gain, the best other state lies 6.4 meV per Mn higher. The list leaves out further states, from +30 up."]}}